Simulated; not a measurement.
{"material": "amorphous P₀.₈Be₀.₂O₁.₃₄N₀.₅₇ on GaN", "family": "amorphous insulators on GaN and silicon carbide", "design": {"channel": "GaN", "host": "P", "guest": "Be", "share": 0.2, "nitrogen": 0.3}, "what": "one periodic stack of amorphous P₀.₈Be₀.₂O₁.₃₄N₀.₅₇ and GaN(0001), with two interfaces", "formula": "Be9Ga120H18N148O66P36", "method": "Quenched from the melt with the learned potential PET-MAD, and partly relaxed in r²SCAN with the channel's inner planes held. The barriers use this stack's line-up, HSE06 edges for the channel, and dielectric-dependent PBE0 edges for the vibrating glass. The channel is two mirrored halves, whose backs are capped with hydrogen and face each other across a gap.", "check_against_measurements": {"summary": "Barriers for holes were compared with 18 photoemission values from three groups, mostly of simple oxides on GaN. A change of insulator within one group's values was 0.63 eV off, against 1.03 eV for predicting no change, but among the metal oxides alone it was hardly better than predicting no change. Barriers for electrons failed the same check (1.6 eV off, no better than no change), and oxynitrides, the interface's own dipole and the other properties are unchecked.", "properties": {"barrier for holes": {"bar": "missed, with an error in a change of 0.63 eV, where 0.5 was allowed and predicting no change gives 1.03", "least_change_taken_as_resolved": "0.65 eV"}}, "failed": {"barrier for electrons": "an error in a change of 1.63 eV, against a bar of 0.50 and 1.60 for predicting no change"}}, "known_limit": "Against 12 measured cases on GaN and SiC, ten of this method's conduction edges were within about 0.8 eV, as often high as low. MgO's was about 3 eV too low, and that of an oxide of Al and Ti 1.5 eV too high. So a change in the barrier for electrons between insulators was no better than predicting none.", "caveats": ["By our own rule, a cell is partly crystallised if its cations' strongest Bragg peak is over half a perfect crystal's. Glassy ones have 0.15 to 0.4 of it, and some lie between.", "The hybrid's gaps of these glasses can miss those of real films by about 2 eV either way. Silica's is 9.9 eV against a measured 8.9 (Afanas'ev and Stesmans, 2000), and MgO's barriers on GaN are 2.3 eV for holes and 0.1 for electrons, against a measured 1.2 and 2.8 (Supardan and colleagues, 2019)."], "quench_ps": 13.8, "partly_crystallised": false, "strongest_bragg_peak_of_the_cations": 0.218, "barriers_ev": {"electrons": 3.279, "holes": 1.434}, "r2scan_gap_at_one_k_point_ev": 1.201, "largest_force_left_ev_angstrom": 0.117, "structure_from_learned_potential": {"lattice_angstrom": [[9.567, 5.524, 0.0], [-9.567, 5.524, 0.0], [0.0, 0.0, 49.423]], "sites_fractional": [["Ga", 0.9888, 0.4928, 0.566], ["Ga", 0.1622, 0.8318, 0.569], ["Ga", 0.0034, 0.0108, 0.5672], ["Ga", 0.1624, 0.3339, 0.5702], ["Ga", 0.3304, 0.6644, 0.5646], ["Ga", 0.3325, 0.1617, 0.5671], ["Ga", 0.5087, 0.5081, 0.57], ["Ga", 0.6621, 0.8376, 0.5697], ["Ga", 0.4927, 0.998, 0.568], ["Ga", 0.6608, 0.3353, 0.5702], ["Ga", 0.8359, 0.6836, 0.5628], ["Ga", 0.8287, 0.1664, 0.5687], ["N", 0.1584, 0.6609, 0.5554], ["N", 0.3299, 0.9954, 0.553], ["N", 0.1731, 0.1739, 0.5546], ["N", 0.3356, 0.4966, 0.556], ["N", 0.4988, 0.836, 0.5537], ["N", 0.4981, 0.3363, 0.5564], ["N", 0.6612, 0.6737, 0.5539], ["N", 0.8301, 0.9996, 0.5556], ["N", 0.6614, 0.1694, 0.5564], ["N", 0.8257, 0.5066, 0.5546], ["N", 0.0069, 0.8459, 0.5533], ["N", 0.9961, 0.3286, 0.5545], ["Ga", 0.1653, 0.6666, 0.5153], ["Ga", 0.3331, 0.999, 0.5148], ["Ga", 0.1682, 0.1681, 0.5153], ["Ga", 0.3338, 0.498, 0.5159], ["Ga", 0.5011, 0.8348, 0.5149], ["Ga", 0.5001, 0.334, 0.5161], ["Ga", 0.6641, 0.6675, 0.5148], ["Ga", 0.8323, 0.9992, 0.5158], ["Ga", 0.6656, 0.167, 0.5161], ["Ga", 0.8315, 0.4998, 0.515], ["Ga", 0.0028, 0.8363, 0.5144], ["Ga", 0.9999, 0.3317, 0.5153], ["N", 0.0, 0.5, 0.5022], ["N", 0.1667, 0.8333, 0.5022], ["N", 0.0, 0.0, 0.5022], ["N", 0.1667, 0.3333, 0.5022], ["N", 0.3333, 0.6667, 0.5022], ["N", 0.3333, 0.1667, 0.5022], ["N", 0.5, 0.5, 0.5022], ["N", 0.6667, 0.8333, 0.5022], ["N", 0.5, 0.0, 0.5022], ["N", 0.6667, 0.3333, 0.5022], ["N", 0.8333, 0.6667, 0.5022], ["N", 0.8333, 0.1667, 0.5022], ["Ga", 0.0, 0.5, 0.4626], ["Ga", 0.1667, 0.8333, 0.4626], ["Ga", 0.0, 0.0, 0.4626], ["Ga", 0.1667, 0.3333, 0.4626], ["Ga", 0.3333, 0.6667, 0.4626], ["Ga", 0.3333, 0.1667, 0.4626], ["Ga", 0.5, 0.5, 0.4626], ["Ga", 0.6667, 0.8333, 0.4626], ["Ga", 0.5, 0.0, 0.4626], ["Ga", 0.6667, 0.3333, 0.4626], ["Ga", 0.8333, 0.6667, 0.4626], ["Ga", 0.8333, 0.1667, 0.4626], ["N", 0.1667, 0.6667, 0.4497], ["N", 0.3333, 1.0, 0.4497], ["N", 0.1667, 0.1667, 0.4497], ["N", 0.3333, 0.5, 0.4497], ["N", 0.5, 0.8333, 0.4497], ["N", 0.5, 0.3333, 0.4497], ["N", 0.6667, 0.6667, 0.4497], ["N", 0.8333, 1.0, 0.4497], ["N", 0.6667, 0.1667, 0.4497], ["N", 0.8333, 0.5, 0.4497], ["N", 0.0, 0.8333, 0.4497], ["N", 1.0, 0.3333, 0.4497], ["Ga", 0.1667, 0.6667, 0.4101], ["Ga", 0.3333, 1.0, 0.4101], ["Ga", 0.1667, 0.1667, 0.4101], ["Ga", 0.3333, 0.5, 0.4101], ["Ga", 0.5, 0.8333, 0.4101], ["Ga", 0.5, 0.3333, 0.4101], ["Ga", 0.6667, 0.6667, 0.4101], ["Ga", 0.8333, 1.0, 0.4101], ["Ga", 0.6667, 0.1667, 0.4101], ["Ga", 0.8333, 0.5, 0.4101], ["Ga", 0.0, 0.8333, 0.4101], ["Ga", 1.0, 0.3333, 0.4101], ["N", 0.0, 0.5, 0.3971], ["N", 0.1667, 0.8333, 0.3971], ["N", 0.0, 0.0, 0.3971], ["N", 0.1667, 0.3333, 0.3971], ["N", 0.3333, 0.6667, 0.3971], ["N", 0.3333, 0.1667, 0.3971], ["N", 0.5, 0.5, 0.3971], ["N", 0.6667, 0.8333, 0.3971], ["N", 0.5, 0.0, 0.3971], ["N", 0.6667, 0.3333, 0.3971], ["N", 0.8333, 0.6667, 0.3971], ["N", 0.8333, 0.1667, 0.3971], ["Ga", 0.0, 0.5, 0.3575], ["Ga", 0.1667, 0.8333, 0.3575], ["Ga", 0.0, 0.0, 0.3575], ["Ga", 0.1667, 0.3333, 0.3575], ["Ga", 0.3333, 0.6667, 0.3575], ["Ga", 0.3333, 0.1667, 0.3575], ["Ga", 0.5, 0.5, 0.3575], ["Ga", 0.6667, 0.8333, 0.3575], ["Ga", 0.5, 0.0, 0.3575], ["Ga", 0.6667, 0.3333, 0.3575], ["Ga", 0.8333, 0.6667, 0.3575], ["Ga", 0.8333, 0.1667, 0.3575], ["N", 0.1667, 0.6667, 0.3446], ["N", 0.3333, 1.0, 0.3446], ["N", 0.1667, 0.1667, 0.3446], ["N", 0.3333, 0.5, 0.3446], ["N", 0.5, 0.8333, 0.3446], ["N", 0.5, 0.3333, 0.3446], ["N", 0.6667, 0.6667, 0.3446], ["N", 0.8333, 1.0, 0.3446], ["N", 0.6667, 0.1667, 0.3446], ["N", 0.8333, 0.5, 0.3446], ["N", 0.0, 0.8333, 0.3446], ["N", 1.0, 0.3333, 0.3446], ["H", 0.3333, 1.0, 0.3239], ["H", 0.1667, 0.1667, 0.3239], ["H", 0.3333, 0.5, 0.3239], ["H", 0.5, 0.8333, 0.3239], ["H", 0.6667, 0.6667, 0.3239], ["H", 0.6667, 0.1667, 0.3239], ["H", 0.8333, 0.5, 0.3239], ["H", 0.0, 0.8333, 0.3239], ["H", 1.0, 0.3333, 0.3239], ["Ga", 0.0142, 0.5004, 0.0022], ["Ga", 0.163, 0.8412, 0.0033], ["Ga", 0.9957, 0.0076, 0.999], ["Ga", 0.1786, 0.3357, 0.9981], ["Ga", 0.3163, 0.6534, 0.9963], ["Ga", 0.3295, 0.1825, 0.9974], ["Ga", 0.4948, 0.4979, 0.0006], ["Ga", 0.657, 0.8274, 0.006], ["Ga", 0.485, 0.9947, 0.9982], ["Ga", 0.6661, 0.3291, 0.0005], ["Ga", 0.8349, 0.6644, 0.0015], ["Ga", 0.827, 0.1607, 0.001], ["N", 0.1681, 0.6784, 0.0148], ["N", 0.3313, 0.0057, 0.0132], ["N", 0.159, 0.1613, 0.0141], ["N", 0.3345, 0.5063, 0.0141], ["N", 0.49, 0.83, 0.0109], ["N", 0.5054, 0.3355, 0.0129], ["N", 0.6674, 0.6655, 0.013], ["N", 0.8251, 0.9947, 0.0132], ["N", 0.6576, 0.1577, 0.0123], ["N", 0.8372, 0.4956, 0.012], ["N", 0.9923, 0.8383, 0.0133], ["N", 0.9988, 0.3232, 0.0125], ["Ga", 0.1681, 0.6686, 0.0532], ["Ga", 0.3337, 0.0017, 0.0523], ["Ga", 0.1667, 0.1663, 0.0524], ["Ga", 0.3328, 0.5009, 0.0525], ["Ga", 0.4956, 0.8325, 0.0521], ["Ga", 0.4997, 0.3324, 0.0522], ["Ga", 0.6663, 0.6649, 0.0532], ["Ga", 0.8345, 0.0005, 0.0532], ["Ga", 0.6647, 0.1648, 0.0523], ["Ga", 0.834, 0.4987, 0.0524], ["Ga", 0.9994, 0.835, 0.0528], ["Ga", 0.0012, 0.3316, 0.0522], ["N", 0.0, 0.5, 0.0655], ["N", 0.1667, 0.8333, 0.0655], ["N", 0.0, 0.0, 0.0655], ["N", 0.1667, 0.3333, 0.0655], ["N", 0.3333, 0.6667, 0.0655], ["N", 0.3333, 0.1667, 0.0655], ["N", 0.5, 0.5, 0.0655], ["N", 0.6667, 0.8333, 0.0655], ["N", 0.5, 0.0, 0.0655], ["N", 0.6667, 0.3333, 0.0655], ["N", 0.8333, 0.6667, 0.0655], ["N", 0.8333, 0.1667, 0.0655], ["Ga", 0.0, 0.5, 0.1051], ["Ga", 0.1667, 0.8333, 0.1051], ["Ga", 0.0, 0.0, 0.1051], ["Ga", 0.1667, 0.3333, 0.1051], ["Ga", 0.3333, 0.6667, 0.1051], ["Ga", 0.3333, 0.1667, 0.1051], ["Ga", 0.5, 0.5, 0.1051], ["Ga", 0.6667, 0.8333, 0.1051], ["Ga", 0.5, 0.0, 0.1051], ["Ga", 0.6667, 0.3333, 0.1051], ["Ga", 0.8333, 0.6667, 0.1051], ["Ga", 0.8333, 0.1667, 0.1051], ["N", 0.1667, 0.6667, 0.1181], ["N", 0.3333, 1.0, 0.1181], ["N", 0.1667, 0.1667, 0.1181], ["N", 0.3333, 0.5, 0.1181], ["N", 0.5, 0.8333, 0.1181], ["N", 0.5, 0.3333, 0.1181], ["N", 0.6667, 0.6667, 0.1181], ["N", 0.8333, 1.0, 0.1181], ["N", 0.6667, 0.1667, 0.1181], ["N", 0.8333, 0.5, 0.1181], ["N", 0.0, 0.8333, 0.1181], ["N", 1.0, 0.3333, 0.1181], ["Ga", 0.1667, 0.6667, 0.1577], ["Ga", 0.3333, 1.0, 0.1577], ["Ga", 0.1667, 0.1667, 0.1577], ["Ga", 0.3333, 0.5, 0.1577], ["Ga", 0.5, 0.8333, 0.1577], ["Ga", 0.5, 0.3333, 0.1577], ["Ga", 0.6667, 0.6667, 0.1577], ["Ga", 0.8333, 1.0, 0.1577], ["Ga", 0.6667, 0.1667, 0.1577], ["Ga", 0.8333, 0.5, 0.1577], ["Ga", 0.0, 0.8333, 0.1577], ["Ga", 1.0, 0.3333, 0.1577], ["N", 0.0, 0.5, 0.1706], ["N", 0.1667, 0.8333, 0.1706], ["N", 0.0, 0.0, 0.1706], ["N", 0.1667, 0.3333, 0.1706], ["N", 0.3333, 0.6667, 0.1706], ["N", 0.3333, 0.1667, 0.1706], ["N", 0.5, 0.5, 0.1706], ["N", 0.6667, 0.8333, 0.1706], ["N", 0.5, 0.0, 0.1706], ["N", 0.6667, 0.3333, 0.1706], ["N", 0.8333, 0.6667, 0.1706], ["N", 0.8333, 0.1667, 0.1706], ["Ga", 0.0, 0.5, 0.2102], ["Ga", 0.1667, 0.8333, 0.2102], ["Ga", 0.0, 0.0, 0.2102], ["Ga", 0.1667, 0.3333, 0.2102], ["Ga", 0.3333, 0.6667, 0.2102], ["Ga", 0.3333, 0.1667, 0.2102], ["Ga", 0.5, 0.5, 0.2102], ["Ga", 0.6667, 0.8333, 0.2102], ["Ga", 0.5, 0.0, 0.2102], ["Ga", 0.6667, 0.3333, 0.2102], ["Ga", 0.8333, 0.6667, 0.2102], ["Ga", 0.8333, 0.1667, 0.2102], ["N", 0.1667, 0.6667, 0.2232], ["N", 0.3333, 1.0, 0.2232], ["N", 0.1667, 0.1667, 0.2232], ["N", 0.3333, 0.5, 0.2232], ["N", 0.5, 0.8333, 0.2232], ["N", 0.5, 0.3333, 0.2232], ["N", 0.6667, 0.6667, 0.2232], ["N", 0.8333, 1.0, 0.2232], ["N", 0.6667, 0.1667, 0.2232], ["N", 0.8333, 0.5, 0.2232], ["N", 0.0, 0.8333, 0.2232], ["N", 1.0, 0.3333, 0.2232], ["H", 0.3333, 1.0, 0.2438], ["H", 0.1667, 0.1667, 0.2438], ["H", 0.3333, 0.5, 0.2438], ["H", 0.5, 0.8333, 0.2438], ["H", 0.6667, 0.6667, 0.2438], ["H", 0.6667, 0.1667, 0.2438], ["H", 0.8333, 0.5, 0.2438], ["H", 0.0, 0.8333, 0.2438], ["H", 1.0, 0.3333, 0.2438], ["N", 0.2236, 0.2799, 0.791], ["O", 0.2144, 0.0879, 0.9257], ["N", 0.1257, 0.5387, 0.6496], ["O", 0.7611, 0.6775, 0.9044], ["O", 0.5961, 0.3637, 0.7038], ["O", 0.8848, 0.396, 0.5972], ["O", 0.4383, 0.0891, 0.9198], ["Be", 0.3699, 0.6984, 0.717], ["O", 0.5587, 0.6963, 0.8223], ["O", 0.7855, 0.103, 0.8799], ["P", 0.4176, 0.4033, 0.9502], ["P", 0.8692, 0.0587, 0.9439], ["Be", 0.6124, 0.8587, 0.918], ["O", 0.4148, 0.8492, 0.7258], ["O", 0.9462, 0.6069, 0.6734], ["N", 0.8418, 0.3752, 0.6479], ["Be", 0.6236, 0.2648, 0.7205], ["O", 0.3528, 0.4687, 0.9299], ["O", 0.0017, 0.5135, 0.8408], ["N", 0.6388, 0.3391, 0.613], ["P", 0.7381, 0.0252, 0.8517], ["P", 0.8037, 0.7498, 0.7234], ["P", 0.4637, 0.8154, 0.6157], ["P", 0.2692, 0.6775, 0.6638], ["O", 0.3853, 0.3734, 0.7458], ["O", 0.7795, 0.3041, 0.7238], ["O", 0.6347, 0.0443, 0.8375], ["P", 0.2866, 0.2389, 0.7651], ["N", 0.9577, 0.8002, 0.8692], ["Be", 0.8244, 0.8102, 0.9212], ["O", 0.7838, 0.1322, 0.6052], ["N", 0.6106, 0.5582, 0.6084], ["O", 0.3944, 0.3299, 0.6188], ["N", 0.2141, 0.7775, 0.672], ["N", 0.8411, 0.8321, 0.8231], ["O", 0.366, 0.5795, 0.7341], ["P", 0.7873, 0.2671, 0.9486], ["P", 0.9207, 0.328, 0.7172], ["P", 0.9665, 0.4899, 0.6644], ["N", 0.2083, 0.3436, 0.7082], ["Be", 0.0841, 0.5197, 0.947], ["P", 0.3043, 0.9672, 0.6144], ["P", 0.2951, 0.9368, 0.6741], ["O", 0.1306, 0.85, 0.9657], ["O", 0.5495, 0.5249, 0.9638], ["O", 0.0369, 0.7528, 0.8218], ["O", 0.6776, 0.2877, 0.9624], ["Be", 0.8687, 0.7042, 0.6705], ["N", 0.767, 0.9137, 0.9294], ["P", 0.4341, 0.9518, 0.9279], ["P", 0.005, 0.7493, 0.9485], ["O", 0.324, 0.013, 0.6466], ["P", 0.0872, 0.1995, 0.7181], ["N", 0.9317, 0.187, 0.7176], ["N", 0.9926, 0.06, 0.9606], ["N", 0.6284, 0.8638, 0.6099], ["O", 0.0247, 0.4453, 0.7386], ["O", 0.6539, 0.0191, 0.7079], ["P", 0.6087, 0.4917, 0.6899], ["P", 0.6849, 0.7485, 0.8381], ["Be", 0.078, 0.013, 0.9403], ["O", 0.8859, 0.0849, 0.8366], ["N", 0.3025, 0.3198, 0.9727], ["O", 0.3222, 0.6376, 0.6884], ["O", 0.8576, 0.5829, 0.6172], ["N", 0.0319, 0.5597, 0.7859], ["P", 0.3643, 0.1597, 0.9363], ["O", 0.4316, 0.9254, 0.9579], ["P", 0.7709, 0.6662, 0.6178], ["N", 0.0429, 0.6517, 0.9313], ["O", 0.5551, 0.9582, 0.9131], ["O", 0.0368, 0.1356, 0.5984], ["P", 0.5103, 0.9935, 0.7142], ["N", 0.1619, 0.8403, 0.6067], ["P", 0.1697, 0.6852, 0.9117], ["O", 0.5181, 0.1149, 0.7298], ["O", 0.2202, 0.984, 0.6954], ["P", 0.8042, 0.4166, 0.6201], ["P", 0.0712, 0.2104, 0.7788], ["P", 0.0517, 0.9221, 0.6986], ["O", 0.3659, 0.1129, 0.9654], ["O", 0.7506, 0.2329, 0.9171], ["O", 0.9576, 0.0596, 0.7911], ["O", 0.66, 0.0266, 0.6503], ["O", 0.3525, 0.1102, 0.6017], ["O", 0.3092, 0.4753, 0.6456], ["P", 0.8704, 0.2346, 0.8984], ["P", 0.9484, 0.0029, 0.8205], ["O", 0.773, 0.8711, 0.7163], ["P", 0.3523, 0.4473, 0.7218], ["O", 0.3747, 0.6787, 0.6008], ["O", 0.065, 0.076, 0.6996], ["O", 0.4476, 0.0043, 0.6855], ["O", 0.6965, 0.6376, 0.8564], ["P", 0.1714, 0.4246, 0.6336], ["N", 0.0823, 0.0069, 0.832], ["N", 0.9839, 0.2878, 0.7793], ["O", 0.4907, 0.7093, 0.9136], ["O", 0.0497, 0.27, 0.6414], ["O", 0.7338, 0.6698, 0.7478], ["N", 0.2201, 0.585, 0.9235], ["O", 0.9462, 0.1822, 0.9185], ["N", 0.9769, 0.8275, 0.7233], ["O", 0.3503, 0.1522, 0.7671], ["O", 0.98, 0.8526, 0.9305], ["P", 0.9947, 0.8401, 0.8386], ["O", 0.2911, 0.8426, 0.9119], ["O", 0.412, 0.6736, 0.9616], ["O", 0.99, 0.8615, 0.6717], ["O", 0.1167, 0.6467, 0.882], ["O", 0.4717, 0.4942, 0.6998], ["O", 0.9835, 0.4109, 0.6907], ["O", 0.844, 0.7787, 0.5966], ["O", 0.4074, 0.7654, 0.6458], ["Be", 0.7837, 0.0105, 0.7133], ["O", 0.7003, 0.8715, 0.8601], ["P", 0.3739, 0.6178, 0.9329], ["N", 0.7431, 0.6383, 0.6952], ["P", 0.8215, 0.6595, 0.8779], ["Be", 0.0235, 0.6094, 0.816], ["P", 0.0319, 0.1232, 0.6298], ["O", 0.8706, 0.6598, 0.9641], ["N", 0.443, 0.9457, 0.6069], ["P", 0.5426, 0.4095, 0.6254], ["P", 0.7327, 0.0165, 0.6264], ["O", 0.872, 0.0143, 0.636], ["N", 0.7918, 0.131, 0.9612], ["O", 0.5818, 0.4466, 0.6582], ["O", 0.1306, 0.0914, 0.6425], ["O", 0.7797, 0.7138, 0.646], ["N", 0.459, 0.3177, 0.9305], ["O", 0.1547, 0.4272, 0.6028], ["N", 0.9622, 0.3734, 0.8841], ["P", 0.9656, 0.5075, 0.8705], ["N", 0.8366, 0.5243, 0.8779], ["P", 0.0168, 0.4364, 0.771], ["O", 0.9296, 0.3938, 0.9493], ["N", 0.1178, 0.1688, 0.7493], ["O", 0.1453, 0.5268, 0.9749]]}, "structure_after_r2scan": {"lattice_angstrom": [[9.567, 5.524, 0.0], [-9.567, 5.524, 0.0], [0.0, 0.0, 49.423]], "sites_fractional": [["Ga", 0.9918, 0.4936, 0.5658], ["Ga", 0.1642, 0.8319, 0.569], ["Ga", 0.0051, 0.0101, 0.5676], ["Ga", 0.1657, 0.3355, 0.5693], ["Ga", 0.333, 0.6645, 0.5647], ["Ga", 0.334, 0.1612, 0.5671], ["Ga", 0.5112, 0.5082, 0.5702], ["Ga", 0.6649, 0.8383, 0.5696], ["Ga", 0.4937, 0.9969, 0.5679], ["Ga", 0.6621, 0.3343, 0.5703], ["Ga", 0.8374, 0.6829, 0.563], ["Ga", 0.8314, 0.167, 0.5685], ["N", 0.1613, 0.6613, 0.5553], ["N", 0.3317, 0.9955, 0.5528], ["N", 0.1744, 0.1739, 0.5547], ["N", 0.3385, 0.4977, 0.5556], ["N", 0.5012, 0.8362, 0.5536], ["N", 0.4995, 0.3359, 0.5564], ["N", 0.6633, 0.6738, 0.5539], ["N", 0.8325, 0.0002, 0.5555], ["N", 0.6635, 0.169, 0.5563], ["N", 0.8276, 0.5062, 0.5547], ["N", 0.0083, 0.8455, 0.5534], ["N", 0.9982, 0.3291, 0.5542], ["Ga", 0.1658, 0.6668, 0.5153], ["Ga", 0.3333, 0.999, 0.5147], ["Ga", 0.1683, 0.1681, 0.5154], ["Ga", 0.3344, 0.4984, 0.5158], ["Ga", 0.5014, 0.8349, 0.5149], ["Ga", 0.5002, 0.334, 0.5162], ["Ga", 0.6643, 0.6676, 0.5149], ["Ga", 0.8327, 0.9993, 0.5158], ["Ga", 0.6657, 0.1669, 0.5161], ["Ga", 0.8315, 0.4998, 0.5151], ["Ga", 0.003, 0.8365, 0.5145], ["Ga", 0.0, 0.3318, 0.5151], ["N", 0.0, 0.5, 0.5022], ["N", 0.1667, 0.8333, 0.5022], ["N", 0.0, 0.0, 0.5022], ["N", 0.1667, 0.3333, 0.5022], ["N", 0.3333, 0.6667, 0.5022], ["N", 0.3333, 0.1667, 0.5022], ["N", 0.5, 0.5, 0.5022], ["N", 0.6667, 0.8333, 0.5022], ["N", 0.5, 0.0, 0.5022], ["N", 0.6667, 0.3333, 0.5022], ["N", 0.8333, 0.6667, 0.5022], ["N", 0.8333, 0.1667, 0.5022], ["Ga", 0.0, 0.5, 0.4626], ["Ga", 0.1667, 0.8333, 0.4626], ["Ga", 0.0, 0.0, 0.4626], ["Ga", 0.1667, 0.3333, 0.4626], ["Ga", 0.3333, 0.6667, 0.4626], ["Ga", 0.3333, 0.1667, 0.4626], ["Ga", 0.5, 0.5, 0.4626], ["Ga", 0.6667, 0.8333, 0.4626], ["Ga", 0.5, 0.0, 0.4626], ["Ga", 0.6667, 0.3333, 0.4626], ["Ga", 0.8333, 0.6667, 0.4626], ["Ga", 0.8333, 0.1667, 0.4626], ["N", 0.1667, 0.6667, 0.4497], ["N", 0.3333, 1.0, 0.4497], ["N", 0.1667, 0.1667, 0.4497], ["N", 0.3333, 0.5, 0.4497], ["N", 0.5, 0.8333, 0.4497], ["N", 0.5, 0.3333, 0.4497], ["N", 0.6667, 0.6667, 0.4497], ["N", 0.8333, 1.0, 0.4497], ["N", 0.6667, 0.1667, 0.4497], ["N", 0.8333, 0.5, 0.4497], ["N", 0.0, 0.8333, 0.4497], ["N", 1.0, 0.3333, 0.4497], ["Ga", 0.1667, 0.6667, 0.4101], ["Ga", 0.3333, 1.0, 0.4101], ["Ga", 0.1667, 0.1667, 0.4101], ["Ga", 0.3333, 0.5, 0.4101], ["Ga", 0.5, 0.8333, 0.4101], ["Ga", 0.5, 0.3333, 0.4101], ["Ga", 0.6667, 0.6667, 0.4101], ["Ga", 0.8333, 1.0, 0.4101], ["Ga", 0.6667, 0.1667, 0.4101], ["Ga", 0.8333, 0.5, 0.4101], ["Ga", 0.0, 0.8333, 0.4101], ["Ga", 1.0, 0.3333, 0.4101], ["N", 0.0, 0.5, 0.3971], ["N", 0.1667, 0.8333, 0.3971], ["N", 0.0, 0.0, 0.3971], ["N", 0.1667, 0.3333, 0.3971], ["N", 0.3333, 0.6667, 0.3971], ["N", 0.3333, 0.1667, 0.3971], ["N", 0.5, 0.5, 0.3971], ["N", 0.6667, 0.8333, 0.3971], ["N", 0.5, 0.0, 0.3971], ["N", 0.6667, 0.3333, 0.3971], ["N", 0.8333, 0.6667, 0.3971], ["N", 0.8333, 0.1667, 0.3971], ["Ga", 0.0, 0.5, 0.3575], ["Ga", 0.1667, 0.8333, 0.3575], ["Ga", 0.0, 0.0, 0.3575], ["Ga", 0.1667, 0.3333, 0.3575], ["Ga", 0.3333, 0.6667, 0.3575], ["Ga", 0.3333, 0.1667, 0.3575], ["Ga", 0.5, 0.5, 0.3575], ["Ga", 0.6667, 0.8333, 0.3575], ["Ga", 0.5, 0.0, 0.3575], ["Ga", 0.6667, 0.3333, 0.3575], ["Ga", 0.8333, 0.6667, 0.3575], ["Ga", 0.8333, 0.1667, 0.3575], ["N", 0.1667, 0.6667, 0.3446], ["N", 0.3333, 1.0, 0.3446], ["N", 0.1667, 0.1667, 0.3446], ["N", 0.3333, 0.5, 0.3446], ["N", 0.5, 0.8333, 0.3446], ["N", 0.5, 0.3333, 0.3446], ["N", 0.6667, 0.6667, 0.3446], ["N", 0.8333, 1.0, 0.3446], ["N", 0.6667, 0.1667, 0.3446], ["N", 0.8333, 0.5, 0.3446], ["N", 0.0, 0.8333, 0.3446], ["N", 1.0, 0.3333, 0.3446], ["H", 0.3333, 1.0, 0.3239], ["H", 0.1667, 0.1667, 0.3239], ["H", 0.3333, 0.5, 0.3239], ["H", 0.5, 0.8333, 0.3239], ["H", 0.6667, 0.6667, 0.3239], ["H", 0.6667, 0.1667, 0.3239], ["H", 0.8333, 0.5, 0.3239], ["H", 0.0, 0.8333, 0.3239], ["H", 1.0, 0.3333, 0.3239], ["Ga", 0.0165, 0.4991, 0.0016], ["Ga", 0.1645, 0.8419, 0.0028], ["Ga", 0.998, 0.0075, 0.9992], ["Ga", 0.1818, 0.3364, 0.9975], ["Ga", 0.3207, 0.6533, 0.9963], ["Ga", 0.3323, 0.1827, 0.997], ["Ga", 0.4995, 0.4982, 0.0007], ["Ga", 0.6588, 0.8275, 0.0055], ["Ga", 0.4866, 0.9947, 0.998], ["Ga", 0.6686, 0.3281, 0.9998], ["Ga", 0.8381, 0.6641, 0.0011], ["Ga", 0.8287, 0.1597, 0.0007], ["N", 0.1694, 0.6783, 0.0142], ["N", 0.3324, 0.0051, 0.0131], ["N", 0.1619, 0.1621, 0.0141], ["N", 0.3381, 0.5054, 0.014], ["N", 0.4917, 0.83, 0.0111], ["N", 0.5083, 0.3349, 0.0129], ["N", 0.6706, 0.6661, 0.0128], ["N", 0.8269, 0.9945, 0.0132], ["N", 0.6597, 0.1574, 0.0122], ["N", 0.8393, 0.4949, 0.0117], ["N", 0.994, 0.8377, 0.0134], ["N", 0.0004, 0.3227, 0.0124], ["Ga", 0.1681, 0.6689, 0.0529], ["Ga", 0.3338, 0.0017, 0.0521], ["Ga", 0.1669, 0.1665, 0.0524], ["Ga", 0.333, 0.5005, 0.0525], ["Ga", 0.4959, 0.8327, 0.052], ["Ga", 0.5001, 0.3321, 0.0521], ["Ga", 0.6668, 0.6651, 0.0531], ["Ga", 0.8346, 0.0005, 0.0531], ["Ga", 0.6648, 0.1648, 0.0521], ["Ga", 0.8341, 0.4985, 0.0522], ["Ga", 0.9996, 0.835, 0.0527], ["Ga", 0.0014, 0.3314, 0.0521], ["N", 0.0, 0.5, 0.0655], ["N", 0.1667, 0.8333, 0.0655], ["N", 0.0, 0.0, 0.0655], ["N", 0.1667, 0.3333, 0.0655], ["N", 0.3333, 0.6667, 0.0655], ["N", 0.3333, 0.1667, 0.0655], ["N", 0.5, 0.5, 0.0655], ["N", 0.6667, 0.8333, 0.0655], ["N", 0.5, 0.0, 0.0655], ["N", 0.6667, 0.3333, 0.0655], ["N", 0.8333, 0.6667, 0.0655], ["N", 0.8333, 0.1667, 0.0655], ["Ga", 0.0, 0.5, 0.1051], ["Ga", 0.1667, 0.8333, 0.1051], ["Ga", 0.0, 0.0, 0.1051], ["Ga", 0.1667, 0.3333, 0.1051], ["Ga", 0.3333, 0.6667, 0.1051], ["Ga", 0.3333, 0.1667, 0.1051], ["Ga", 0.5, 0.5, 0.1051], ["Ga", 0.6667, 0.8333, 0.1051], ["Ga", 0.5, 0.0, 0.1051], ["Ga", 0.6667, 0.3333, 0.1051], ["Ga", 0.8333, 0.6667, 0.1051], ["Ga", 0.8333, 0.1667, 0.1051], ["N", 0.1667, 0.6667, 0.1181], ["N", 0.3333, 1.0, 0.1181], ["N", 0.1667, 0.1667, 0.1181], ["N", 0.3333, 0.5, 0.1181], ["N", 0.5, 0.8333, 0.1181], ["N", 0.5, 0.3333, 0.1181], ["N", 0.6667, 0.6667, 0.1181], ["N", 0.8333, 1.0, 0.1181], ["N", 0.6667, 0.1667, 0.1181], ["N", 0.8333, 0.5, 0.1181], ["N", 0.0, 0.8333, 0.1181], ["N", 1.0, 0.3333, 0.1181], ["Ga", 0.1667, 0.6667, 0.1577], ["Ga", 0.3333, 1.0, 0.1577], ["Ga", 0.1667, 0.1667, 0.1577], ["Ga", 0.3333, 0.5, 0.1577], ["Ga", 0.5, 0.8333, 0.1577], ["Ga", 0.5, 0.3333, 0.1577], ["Ga", 0.6667, 0.6667, 0.1577], ["Ga", 0.8333, 1.0, 0.1577], ["Ga", 0.6667, 0.1667, 0.1577], ["Ga", 0.8333, 0.5, 0.1577], ["Ga", 0.0, 0.8333, 0.1577], ["Ga", 1.0, 0.3333, 0.1577], ["N", 0.0, 0.5, 0.1706], ["N", 0.1667, 0.8333, 0.1706], ["N", 0.0, 0.0, 0.1706], ["N", 0.1667, 0.3333, 0.1706], ["N", 0.3333, 0.6667, 0.1706], ["N", 0.3333, 0.1667, 0.1706], ["N", 0.5, 0.5, 0.1706], ["N", 0.6667, 0.8333, 0.1706], ["N", 0.5, 0.0, 0.1706], ["N", 0.6667, 0.3333, 0.1706], ["N", 0.8333, 0.6667, 0.1706], ["N", 0.8333, 0.1667, 0.1706], ["Ga", 0.0, 0.5, 0.2102], ["Ga", 0.1667, 0.8333, 0.2102], ["Ga", 0.0, 0.0, 0.2102], ["Ga", 0.1667, 0.3333, 0.2102], ["Ga", 0.3333, 0.6667, 0.2102], ["Ga", 0.3333, 0.1667, 0.2102], ["Ga", 0.5, 0.5, 0.2102], ["Ga", 0.6667, 0.8333, 0.2102], ["Ga", 0.5, 0.0, 0.2102], ["Ga", 0.6667, 0.3333, 0.2102], ["Ga", 0.8333, 0.6667, 0.2102], ["Ga", 0.8333, 0.1667, 0.2102], ["N", 0.1667, 0.6667, 0.2232], ["N", 0.3333, 1.0, 0.2232], ["N", 0.1667, 0.1667, 0.2232], ["N", 0.3333, 0.5, 0.2232], ["N", 0.5, 0.8333, 0.2232], ["N", 0.5, 0.3333, 0.2232], ["N", 0.6667, 0.6667, 0.2232], ["N", 0.8333, 1.0, 0.2232], ["N", 0.6667, 0.1667, 0.2232], ["N", 0.8333, 0.5, 0.2232], ["N", 0.0, 0.8333, 0.2232], ["N", 1.0, 0.3333, 0.2232], ["H", 0.3333, 1.0, 0.2438], ["H", 0.1667, 0.1667, 0.2438], ["H", 0.3333, 0.5, 0.2438], ["H", 0.5, 0.8333, 0.2438], ["H", 0.6667, 0.6667, 0.2438], ["H", 0.6667, 0.1667, 0.2438], ["H", 0.8333, 0.5, 0.2438], ["H", 0.0, 0.8333, 0.2438], ["H", 1.0, 0.3333, 0.2438], ["N", 0.2418, 0.2796, 0.7896], ["O", 0.2224, 0.0812, 0.9268], ["N", 0.1323, 0.5357, 0.6494], ["O", 0.7694, 0.677, 0.9031], ["O", 0.6056, 0.3572, 0.7031], ["O", 0.8977, 0.4015, 0.5975], ["O", 0.4492, 0.0908, 0.9195], ["Be", 0.3824, 0.6939, 0.7163], ["O", 0.5789, 0.7, 0.8211], ["O", 0.7997, 0.1018, 0.8798], ["P", 0.4203, 0.3994, 0.95], ["P", 0.8781, 0.0567, 0.9438], ["Be", 0.6212, 0.8602, 0.9172], ["O", 0.4258, 0.8446, 0.7248], ["O", 0.9536, 0.6047, 0.673], ["N", 0.8474, 0.3733, 0.6477], ["Be", 0.6335, 0.2602, 0.7203], ["O", 0.3608, 0.4693, 0.9299], ["O", 0.0128, 0.5078, 0.8407], ["N", 0.6471, 0.338, 0.6121], ["P", 0.7579, 0.0251, 0.8512], ["P", 0.8101, 0.7472, 0.7228], ["P", 0.4692, 0.8151, 0.6156], ["P", 0.2768, 0.6748, 0.6636], ["O", 0.3955, 0.3636, 0.7437], ["O", 0.789, 0.3025, 0.7247], ["O", 0.6587, 0.0463, 0.836], ["P", 0.2983, 0.233, 0.7634], ["N", 0.9722, 0.8005, 0.8693], ["Be", 0.8308, 0.8086, 0.9202], ["O", 0.7933, 0.1334, 0.6051], ["N", 0.614, 0.5543, 0.6084], ["O", 0.4006, 0.324, 0.6202], ["N", 0.2206, 0.774, 0.6717], ["N", 0.8607, 0.8338, 0.8228], ["O", 0.3798, 0.5743, 0.733], ["P", 0.7964, 0.2672, 0.9482], ["P", 0.9287, 0.3253, 0.7171], ["P", 0.9732, 0.4875, 0.6642], ["N", 0.2148, 0.3388, 0.7074], ["Be", 0.0939, 0.5186, 0.9471], ["P", 0.3067, 0.965, 0.6143], ["P", 0.3008, 0.9335, 0.674], ["O", 0.1319, 0.8595, 0.9654], ["O", 0.5522, 0.5182, 0.9641], ["O", 0.0539, 0.7495, 0.8226], ["O", 0.6854, 0.2862, 0.962], ["Be", 0.8746, 0.7009, 0.6701], ["N", 0.7746, 0.9127, 0.9292], ["P", 0.4436, 0.9521, 0.927], ["P", 0.0105, 0.7495, 0.9479], ["O", 0.327, 0.0092, 0.6464], ["P", 0.0932, 0.1953, 0.7174], ["N", 0.9385, 0.1834, 0.7172], ["N", 0.9988, 0.055, 0.9609], ["N", 0.6342, 0.8656, 0.6097], ["O", 0.0353, 0.4397, 0.7385], ["O", 0.6625, 0.017, 0.7062], ["P", 0.6182, 0.4855, 0.6895], ["P", 0.7036, 0.7496, 0.8372], ["Be", 0.0874, 0.0048, 0.9421], ["O", 0.9089, 0.0846, 0.8376], ["N", 0.302, 0.3144, 0.972], ["O", 0.3304, 0.6341, 0.6879], ["O", 0.8612, 0.5819, 0.6177], ["N", 0.0393, 0.558, 0.7853], ["P", 0.3734, 0.158, 0.9364], ["O", 0.438, 0.9231, 0.9568], ["P", 0.7736, 0.6646, 0.618], ["N", 0.0556, 0.6561, 0.9314], ["O", 0.5652, 0.9601, 0.9121], ["O", 0.0402, 0.1263, 0.5992], ["P", 0.5193, 0.9897, 0.7134], ["N", 0.1634, 0.839, 0.6066], ["P", 0.1798, 0.6864, 0.9114], ["O", 0.5277, 0.1102, 0.7294], ["O", 0.226, 0.9803, 0.6953], ["P", 0.8119, 0.417, 0.6199], ["P", 0.0881, 0.2108, 0.7782], ["P", 0.0576, 0.9182, 0.698], ["O", 0.3828, 0.1175, 0.9658], ["O", 0.762, 0.2315, 0.9168], ["O", 0.9771, 0.0612, 0.7916], ["O", 0.6623, 0.029, 0.6495], ["O", 0.3549, 0.1073, 0.6014], ["O", 0.3172, 0.4748, 0.6449], ["P", 0.8826, 0.2329, 0.8984], ["P", 0.9696, 0.0033, 0.8205], ["O", 0.7814, 0.8682, 0.7149], ["P", 0.3612, 0.4411, 0.7205], ["O", 0.3818, 0.6786, 0.6005], ["O", 0.069, 0.0707, 0.6992], ["O", 0.4532, 0.0012, 0.6851], ["O", 0.7144, 0.6367, 0.8549], ["P", 0.1783, 0.4223, 0.6333], ["N", 0.1029, 0.005, 0.8319], ["N", 0.0019, 0.2886, 0.7797], ["O", 0.5004, 0.7099, 0.914], ["O", 0.0561, 0.2687, 0.6412], ["O", 0.7398, 0.6695, 0.7474], ["N", 0.2301, 0.5874, 0.9238], ["O", 0.9575, 0.1806, 0.9187], ["N", 0.9832, 0.8234, 0.7227], ["O", 0.3571, 0.1421, 0.7655], ["O", 0.9842, 0.8499, 0.9297], ["P", 0.0136, 0.8391, 0.8387], ["O", 0.302, 0.8434, 0.9107], ["O", 0.4208, 0.6721, 0.9621], ["O", 0.9974, 0.8576, 0.6711], ["O", 0.1273, 0.6454, 0.8819], ["O", 0.4768, 0.4826, 0.698], ["O", 0.9891, 0.4079, 0.6905], ["O", 0.8453, 0.7762, 0.5966], ["O", 0.4148, 0.7642, 0.6455], ["Be", 0.7911, 0.0077, 0.7124], ["O", 0.7182, 0.8709, 0.8598], ["P", 0.3835, 0.6188, 0.9331], ["N", 0.75, 0.6334, 0.695], ["P", 0.8349, 0.6584, 0.8774], ["Be", 0.0382, 0.6051, 0.816], ["P", 0.0357, 0.1195, 0.6305], ["O", 0.8784, 0.6576, 0.964], ["N", 0.4446, 0.9426, 0.6066], ["P", 0.5497, 0.4054, 0.6255], ["P", 0.7381, 0.0177, 0.6264], ["O", 0.8751, 0.0147, 0.6372], ["N", 0.8025, 0.1324, 0.961], ["O", 0.5983, 0.4442, 0.6575], ["O", 0.1336, 0.089, 0.6439], ["O", 0.784, 0.7145, 0.646], ["N", 0.4627, 0.316, 0.93], ["O", 0.162, 0.4241, 0.6025], ["N", 0.976, 0.3731, 0.8848], ["P", 0.9782, 0.5049, 0.8704], ["N", 0.8498, 0.5231, 0.8779], ["P", 0.0276, 0.4344, 0.7709], ["O", 0.9364, 0.3975, 0.9495], ["N", 0.1265, 0.1641, 0.7485], ["O", 0.1522, 0.5225, 0.9751]]}, "definitions": "The barrier for holes is the channel's valence edge less the insulator's, and that for electrons is the insulator's conduction edge less the channel's. By our own rule, the glass's valence edge passes over one filled level for every 20 anions, which in oxides usually puts it 0.2 to 0.7 eV under the highest, and with nitrogen can put it further. Its conduction edge passes over up to as many empty levels that are spread over fewer than ten atoms.", "run_times": ["r²SCAN and HSE06 on the channel's crystal (4 atoms): 11 s on 16 vCPUs (Intel Xeon).", "melt, quench and vibrations of the glass with PET-MAD, 6 runs (117 atoms): 3,061 to 3,992 s each on 4 vCPUs (AMD EPYC).", "r²SCAN relaxation of the glass in the DFT code, 6 runs (117 atoms): 404 to 1,073 s each on 16 vCPUs (Intel Xeon).", "levels of the glass in the DFT code, once with HSE06 and twice with dielectric-dependent PBE0, 6 runs (117 atoms): 162 to 527 s each on 16 vCPUs (AMD EPYC, Intel Xeon).", "melt and quench of the insulator on the channel with PET-MAD, 10 runs (307 atoms): 1,190 to 2,684 s each on 16 vCPUs (AMD EPYC, Intel Xeon).", "r²SCAN relaxation of the stack in the DFT code, 10 runs (397 atoms): 537 to 1,318 s each on 16 vCPUs (AMD EPYC, Intel Xeon)."]}